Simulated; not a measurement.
{"formula": "BaC2O2N2", "space_group": "R-3c", "property": "surface energy and band edges", "of": {"face": "(0 0 0 1)", "termination": "Ba, with C3O3N3 at 0.84 Å beneath it as cut"}, "method": {"name": "r²SCAN on a slab", "program": "dft"}, "notes": ["The cut breaks 13.7 Ba–O (2.87 Å) bonds per nm², for the two new faces together.", "The slab is bare and stoichiometric. A learned potential (PET-OMat) chose its cut and starting positions, from which r²SCAN relaxed it.", "The remaining notes are on the crystal's structure and ground state.", "The gap in r²SCAN is typically 20 to 30% too narrow, by our tests."], "caution": "Some of these results are doubtful; see the notes after them.", "values": {"surface_energy_J_per_m2": null, "ionisation_energy_eV": null, "electron_affinity_eV": null}, "structure": {"cell": {"a": 7.101, "c": 40.674}, "sites": [["Ba", "6a", 0, 0, 0.25], ["Ba", "12c", 0, 0, 0.1498], ["C", "36f", 0.038, 0.2023, 0.4621], ["O", "36f", 0.0068, 0.2685, 0.703], ["N", "36f", 0.0391, 0.2107, 0.5385]], "relaxed_in": "r²SCAN", "starting_structure": "a calculated one from the Materials Project", "slab": {"atoms": 42, "thickness_A": 13.6, "surface_cell": {"a": 7.1, "b": 7.1, "gamma": 120.0}}}, "ground_state": {"method": "r²SCAN", "program": "dft", "energy_above_hull_meV_per_atom": 0, "magnetic_order": "none"}, "notes_on_the_results": {"notes": ["More than 3.5 Å below the face, neighbouring atoms move 1.1 Å against each other as the slab relaxes, so it may no longer be a piece of this crystal. So its figures are unreliable, and none is given as a value.", "The remaining notes are on the crystal's structure and ground state.", "An estimate puts this formula's other structure higher. It rests on a stored DFT result in the DFT code's r²SCAN+rVV10, shifted by a fit to the scale of the DFT code's r²SCAN. Only the shift depends on a structure that a learned potential relaxed."], "on_the_method": {"known_error": "None applies, since it gives no value."}}, "run_times": {"this_property": ["The learned potential PET-OMat, first guess at the structure, which DFT may not use (42 atoms): 11 s on 4 vCPUs (AMD EPYC).", "The learned potential PET-OMat, screening and relaxations of candidate slabs, 4 runs: from 4.5 min (at most 128 atoms, 1 face) to 16 min (at most 200 atoms, 5 faces) on 16 vCPUs, summing to 38 min.", "r²SCAN relaxation in a fixed cell, 4 runs (cell with vacuum): from 69 s (42 atoms, 9 k-points, 14 steps) to 2.2 min (252 atoms, 3 k-points, 7 steps) on 16 vCPUs (AMD EPYC), summing to 7.1 min.", "r²SCAN single point, 5 runs (cell with vacuum): from 16 s (42 atoms, 9 k-points) to 85 s (252 atoms, 3 k-points) on 16 vCPUs (AMD EPYC), summing to 3.8 min.", "r²SCAN single point, 3 runs (42 atoms): from 24 s (18 k-points) to 36 s (24 k-points) on 4 vCPUs (AMD EPYC), summing to 88 s.", "r²SCAN single point with band energies (252 atoms, 3 k-points, bands at 10 k-points, cell with vacuum): 5.5 min on 16 vCPUs (AMD EPYC).", "r²SCAN single point with band energies (42 atoms, 16 k-points, bands at 1 k-point): 17 s on 4 vCPUs (AMD EPYC).", "HSE06 single point with band energies (42 atoms, 16 k-points, bands at 1 k-point): 39 s on 16 vCPUs (Intel Xeon).", "HSE06 single point (168 atoms, 2 k-points, cell with vacuum): 3.1 min on 16 vCPUs (AMD EPYC).", "Together these used 16 vCPU-hours.", "These runs were for 3 cuts of its faces together."]}}